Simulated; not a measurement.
{"formula": "RaMnBi2", "space_group": "I4/mmm", "property": "electric field gradients and quadrupole couplings", "method": {"name": "r²SCAN+rVV10", "program": "dft", "known_error": "In our tests on 74 crystals, none a known magnet or with a U, 83 quadrupole couplings lay typically 10% from the measured ones, but small ones can be far off, and in four salts with nearly degenerate d orbitals Fe's Mössbauer splittings were mostly 1.6 to 3 times too large."}, "notes": ["The gradients are for atoms at rest. Vzz is the tensor's principal value of largest size. A coupling is the size of eQVzz/h, for the isotope's tabulated quadrupole moment Q (Stone, IAEA, INDC(NDS)-0833, 2021, and for Bi arXiv:2503.19488). A site's number counts its element's sites in the structure's order. The gradients are calculated with harder PAW data than usual, which can change the gradients at elements other than Bi by about a tenth.", "Spin–orbit coupling is left out, which can move the gradients at and beside Bi. In our tests it moved some heavy elements' by next to nothing, and Bi's in Bi₂Se₃ by over half.", "The gradients are those of the magnetic state, whose order, uneven filling of the orbitals or slight distortion can give a site a gradient or an asymmetry that the structure's symmetry forbids. Where it makes a site's atoms differ, the largest is given. An NQR line leaves out the hyperfine field of that order, which would split it.", "The remaining notes are on the crystal's structure and ground state.", "Nearly all the compounds of Ra from which the hull is built are copies of like elements' compounds, so a missing competing phase is likelier than usual.", "r²SCAN+rVV10 can give a metal moments that are too large, or that the real one lacks, and can choose the wrong order."], "caution": "Some of these results are doubtful; see the notes after them.", "structure": {"cell": {"a": 4.643, "c": 25.319}, "sites": [["Ra", "4e", 0, 0, 0.1146], ["Mn", "4d", 0, 0.5, 0.25], ["Bi", "4c", 0, 0.5, 0], ["Bi", "4e", 0, 0, 0.3157]], "relaxed_in": "r²SCAN+rVV10", "starting_structure": "a guess, made by putting other elements into another crystal's structure, with its cell estimated from like compounds, by learned potentials and a fit to DFT's volumes"}, "values": {"sites": {"Ra": {"Vzz_1e21_V_per_m2": -4.29, "asymmetry": 0.0}, "Mn": {"Vzz_1e21_V_per_m2": 1.08, "asymmetry": 0.0, "isotope": "55Mn", "quadrupole_coupling_size_MHz": 8.6, "highest_NQR_line_MHz": 2.58}, "Bi1": {"Vzz_1e21_V_per_m2": -116, "asymmetry": 0.24, "Vzz_axis": "along c", "isotope": "209Bi", "quadrupole_coupling_size_MHz": 1181, "highest_NQR_line_MHz": 196}, "Bi2": {"Vzz_1e21_V_per_m2": -2.1, "asymmetry": 0.0, "Vzz_axis": "along c", "isotope": "209Bi", "quadrupole_coupling_size_MHz": 21.5, "highest_NQR_line_MHz": 3.58}}}, "ground_state": {"method": "r²SCAN+rVV10", "program": "dft", "energy_above_hull_meV_per_atom": 0, "magnetic_order": "antiferromagnetic"}, "notes_on_the_results": {"notes": ["By Löwdin's projections, Bi1's p orbital along the axis of Vzz holds 1.44 electrons, and the two across it 0.94 each on average; Bi2's p orbital along the axis of Vzz holds 1.41 electrons, and the two across it 1.38 each on average. These counts move charge from anions to cations, so they compare only between sites with like neighbours, and to about 0.03 electron. In our tests such counts followed large changes of a gradient, but not always those of about 10%.", "At Ra and Mn, a coarser mesh of k-points may change the gradient by up to a quarter, or by 0.04 × 10²¹ V/m² where it is small.", "The remaining notes are on the crystal's structure and ground state.", "The ground state's bands, in r²SCAN+rVV10, touch or overlap only slightly, and that functional can close a real gap."]}, "run_times": {"this_property": ["r²SCAN+rVV10 single point with electric field gradients, 2 runs (8 atoms, spin-polarised, 800 eV cutoff): 1.8 min (675 k-points) and 4.1 min (1,600 k-points) on 16 vCPUs (Intel Xeon).", "r²SCAN+rVV10 single point (8 atoms, 324 k-points, spin-polarised): 68 s on 16 vCPUs (Intel Xeon).", "Together these used 1.9 vCPU-hours."]}}